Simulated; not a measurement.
{"formula": "ZnGeP2", "space_group": "I-42d", "property": "relaxed structure and ground state", "method": {"name": "SCAN", "program": "VASP 6.6.1", "in_general": "The crystal is relaxed with density functional theory in VASP, a plane-wave PAW code, using SCAN, a meta-GGA functional, with spin. DFT starts from a learned potential's guess (PET-MAD or PET-OMat) where that lies near the starting structure, and from the starting structure too where the guess goes far. A few collinear magnetic orders are tried wherever a moment survives, and the relaxation keeps the starting symmetry unless such an order lowers it. All this is at 0 K, for perfectly ordered crystals, without zero-point energy, spin–orbit coupling, a Hubbard U or long-range dispersion forces. VASP gives the energies, forces and stresses, and our own optimiser moves the atoms and the cell, with the stress corrected for the finite cutoff."}, "values": {"volume_Å3_per_atom": 19.76, "density_g_per_cm3": 4.2, "formation_energy_eV_per_atom": -0.261, "band_gap_eV": 1.4, "least_direct_gap_eV": 1.59, "magnetic_order": "none"}, "structure": {"cell": {"a": 5.433, "c": 10.713}, "sites": [["Zn", "4a", 0, 0, 0], ["Ge", "4b", 0, 0, 0.5], ["P", "8d", 0.2528, 0.25, 0.125]], "relaxed_in": "SCAN", "starting_structure": "a measured one from the Crystallography Open Database", "before_relaxation": {"space_group": "I-42d", "cell": {"a": 5.46, "c": 10.76}, "sites": [["Zn", "4a", 0, 0, 0], ["Ge", "4b", 0, 0, 0.5], ["P", "8d", 0.264, 0.25, 0.125]]}}, "measured": ["Measured at an unlisted temperature: a = 5.460 Å and c = 10.760 Å (Pfister, Acta Crystallographica 11, 221, 1958; COD 2310649). The relaxed volume is 1.4% smaller. In the measured cell, the relaxed fractional coordinates put every atom within 0.07 Å of its measured place."], "notes_on_the_results": {"notes": ["Relaxed ZnGeP₂: space group I-42d, 8 atoms in the primitive cell, 19.76 Å³ per atom, 4.20 g/cm³", "Neighbours: Zn has 4 P at 2.35 Å [ZnP₄ tetrahedron]. Ge has 4 P at 2.33 Å [GeP₄ tetrahedron]. P has 2 Ge at 2.33 Å and 2 Zn at 2.35 Å. The shortest Zn–Zn distance is 3.81 Å, Zn–Ge 3.81 Å and Ge–Ge 3.81 Å.", "Formation energy: −0.261 eV per atom, from hcp Zn (space group P6_3/mmc), Ge (space group Fd-3m) and black P (space group Cmce; measured enthalpies usually start from red P or else from white P, which lies higher).", "Magnetism: no moments survive from a start with parallel spins.", "Band gap (SCAN): 1.40 eV, indirect, from Γ to a point near k = (0.14, 0, 1). The least direct gap is 1.59 eV, at Γ. Here k is in the reciprocal axes of the conventional cell."]}, "run_times": {"this_calculation": ["VASP, SCAN single point, 2 runs (8 atoms): 2.9 min (32 k-points, spin-polarised, light settings) and 3.2 min (147 k-points) on 4 vCPUs (AMD EPYC).", "The learned potential PET-OMat, finite-difference Hessian to precondition DFT's relaxation (8 atoms): 14 s on 4 vCPUs (AMD EPYC).", "VASP, SCAN relaxation (8 atoms, 32 k-points, 3 steps): 6.0 min on 16 vCPUs (AMD EPYC).", "VASP, SCAN single point with band energies (8 atoms, 75 k-points, bands at 83 k-points): 3.3 min on 16 vCPUs (AMD EPYC).", "Together these used 2.9 vCPU-hours."]}}